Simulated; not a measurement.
{"formula": "Na3OsH7", "space_group": "P4_2/mnm", "property": "band gap under pressure", "method": {"name": "r²SCAN, from cells of slightly less and more volume with the shape and atoms relaxed, at 0 K", "program": "dft", "known_error": "In our tests of r²SCAN on nine mostly stiff crystals without moments, the gap's dE/d ln V was on average 1.0 eV from the measured one and its dE/dP 7 meV per GPa, though a soft crystal's error per GPa can be many times that."}, "notes": ["The slopes leave out spin–orbit coupling, which can change them.", "The remaining notes are on the crystal's structure and ground state.", "The gap in r²SCAN is typically 20 to 30% too narrow, by our tests.", "With spin–orbit coupling a gap in r²SCAN is usually too narrow, so it needn't be nearer the real one than the gap without."], "values": {"gap_slope_with_pressure_meV_per_GPa": 41.3, "gap_slope_with_log_volume_eV": -1.3, "least_direct_gap_slope_with_log_volume_eV": -1.3, "hydrostatic_bulk_modulus_GPa": 31.5}, "structure": {"cell": {"a": 9.504, "c": 5.251}, "sites": [["Na", "4f", 0.117, 0.117, 0], ["Na", "8i", 0.2003, 0.4669, 0], ["Os", "4g", 0.2014, 0.7986, 0], ["H", "4g", 0.3256, 0.6744, 0], ["H", "8i", 0.0684, 0.675, 0], ["H", "8j", 0.2586, 0.2586, 0.2029], ["H", "8j", 0.3972, 0.3972, 0.3033]], "relaxed_in": "r²SCAN", "starting_structure": "a calculated one from the Materials Project"}, "ground_state": {"method": "r²SCAN", "program": "dft", "energy_above_hull_meV_per_atom": 0, "band_gap_eV": 3.03, "band_gap_with_spin_orbit_eV": 2.92, "magnetic_order": "none"}, "notes_on_the_results": {"notes": ["With 2% less and more volume (steps of 0.02 in ln V), and the shape and atoms relaxed, the pressure changes by +0.66 and −0.59 GPa, which is a bulk modulus of 31.5 GPa. Each 1% of volume changes a by 0.34% and c by 0.33%.", "The r²SCAN gap changes by +26 meV when squeezed and by −26 meV when stretched, so dE/d ln V is −1.30 eV and dE/dP is 41.3 meV per GPa.", "The gap stays direct, so the least direct gap has nearly the same slope."]}, "run_times": {"this_property": ["r²SCAN relaxation in a fixed cell, 5 runs (44 atoms, 80 k-points): from 11 s (1 step) to 40 s (5 steps) on 16 vCPUs (AMD EPYC), summing to 1.9 min.", "r²SCAN single point with band energies, 3 runs (44 atoms, 24 k-points, bands at 40 k-points): 10 to 12 s each on 16 vCPUs (AMD EPYC), summing to 32 s.", "Together these used 40 vCPU-minutes."]}}